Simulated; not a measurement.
{"formula": "PdAu4In2", "space_group": "Cmmm", "property": "optical response and colour of a metal", "method": {"name": "r²SCAN", "program": "dft", "known_error": "In our tests on 21 metals, its reflectance near 633 nm missed the measured one by 4 percentage points in the median, but by 19 to 28 in copper, TiN and AuAl₂, and in an earlier test by 38 in VN."}, "notes": ["The spectrum is that of independent particles, without local fields or spin–orbit coupling. The free electrons' damping isn't calculated, but taken as 0.1 eV. The transitions between bands are smeared by 0.1 eV, and their lifetimes, which would smooth peaks and dips, are left out.", "A reflectance is a flat surface's at normal incidence, and the colour is that of its mirror reflection in daylight. They and ε are means over polarisations. The film is free-standing and has that mean ε, and the sunlight is AM1.5G. The sphere is far smaller than the wavelength, and a value for a range is a mean over photon energy.", "r²SCAN puts the filled d bands of Au too high, so any transitions from them begin too low, in a true metal by some tenths of an eV.", "The lowest plasmon is taken as the first energy at which ε₁ rises through zero with an ε₂ under 2, or under 5 if that zero is sharp."], "values": {"unscreened_plasma_energy_of_free_electrons_eV": 5.97, "least_unscreened_plasma_energy_over_polarisations_eV": 5.48, "polarisation_of_plasmon_and_onset": "along b", "lowest_plasmon_eV": null, "interband_onset_eV": null, "reflectance_percent": {"450 nm": 60, "550 nm": 60, "633 nm": 64, "650 nm": 66}, "permittivity_at_633_nm": {"ε1": -9.7, "ε2": 14}, "interband_ε2": {"0.5 eV": 75, "0.75 eV": 61, "1 eV": 46, "1.25 eV": 28, "1.5 eV": 18, "2 eV": 14, "3 eV": 9.3, "5 eV": 4.9}, "plasmonic_quality_−ε1/ε2_at_633_nm": 0.69, "colour_CIELAB": {"L*": 82, "a*": 1, "b*": 1, "C*": 2}, "sunlight_absorbed_by_an_opaque_piece_percent": 29, "daylight_through_a_10_nm_film_percent": 28, "width_of_hyperbolic_range_eV": 0.0, "absorption_of_a_small_sphere_in_water_um2_per_um3": {"400 to 700 nm": 19, "700 to 1350 nm": 3.7}, "mean_interband_ε2_from_800_to_2500_nm": 44}, "structure": {"cell": {"a": 7.721, "b": 8.688, "c": 4.032}, "sites": [["Pd", "2a", 0, 0, 0], ["Au", "4e", 0.25, 0.25, 0], ["Au", "4j", 0, 0.2531, 0.5], ["In", "4h", 0.2633, 0, 0.5]], "relaxed_in": "r²SCAN", "starting_structure": "a calculated one from the Alexandria database"}, "ground_state": {"method": "r²SCAN", "program": "dft", "energy_above_hull_meV_per_atom": 19, "magnetic_order": "none"}, "notes_on_the_results": {"notes": ["The free electrons' plasma energy is 5.97 eV (5.5 along a, 6.3 along b and 6.1 along c). The plasmon is given for light polarised along b, where the crystal conducts best. That polarisation's ε₁ first rises through zero at 9.76 eV, but with an ε₂ of 2.2 that is too damped to count as a plasmon. With such a loss a zero counts only if its width is under a fifth of its energy, and this one's width is more than that energy. That polarisation has no plasmon up to 24 eV.", "For light polarised along b, the ε₂ of the transitions between bands is already over 1 at 0.3 eV, the lowest energy that is looked at, so no onset is given.", "At 633 nm, by axis, ε is −9.5 + 15i along a, −5.8 + 12i along b and −14 + 15i along c. Depending on the polarisation, it reflects 64% along a, 57% along b and 71% along c, a contrast of 14 points.", "The absorption of a small sphere of it in water has no strong, clear peak between 0.5 and 5 eV, but rises to 91 μm² per μm³ by 5 eV. The sphere's plasmon needs ε₁ near −3.5 and a small ε₂."]}, "run_times": {"this_property": ["r²SCAN single point with independent-particle optics (7 atoms, 432 k-points, 107 bands, k·p interpolation between the k-points): 1.8 min on 4 vCPUs (AMD EPYC)."]}}